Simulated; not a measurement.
{"material": "amorphous Dy₀.₇Ta₀.₃O₁.₅₄N₀.₁₇ on GaAs", "family": "amorphous insulators on silicon, germanium and other cubic channels", "design": {"channel": "GaAs", "host": "Dy", "guest": "Ta", "share": 0.3, "nitrogen": 0.1}, "what": "one periodic stack of amorphous Dy₀.₇Ta₀.₃O₁.₅₄N₀.₁₇ and GaAs(001), with two interfaces", "formula": "Dy33Ga48Ta14As40N9O83", "method": "A stack is periodic, with two abrupt interfaces on GaAs(001), and has no native oxide, interlayer, hydrogen or fixed charge. Both of the channel's faces end in Ga. The insulator has just enough extra anions to take the electrons of the faces' cut bonds. The insulator was melted and quenched between the faces by the learned potential PET-MAD, with every mass set to 25 u, under restraints that keep the channel whole, its back bonds free of anions, the anions apart and the film unpolarised. Then r²SCAN relaxed it for up to about eight steps at one k-point, with the channel's inner planes held, and lined up the two sides by the potentials at their atoms. The insulator's edges are medians over 6 cells of the glass alone, which PET-MAD quenched and r²SCAN relaxed. They are from PBE0 with 1/ε∞ of exact exchange, in one snapshot of PET-MAD's zero-point and 300 K vibrations. The channel's edges are HSE06's at r²SCAN's lattice, with the valence edge raised as spin–orbit coupling raises r²SCAN's. The code is our DFT code, but for the channel's lattice and spin–orbit shift and the glass's ε∞, which are VASP's.", "check_against_measurements": {"summary": "This method failed its check, against internal photoemission from one group on 12 channels and photoemission from seven groups on silicon. Between channels, a change in the insulator's conduction edge over the channel's valence edge was 0.68 eV off (root mean square), where 0.5 was allowed and predicting no change gives 0.70. A change of insulator was 0.69 eV off for electrons, against 0.64, and 0.87 for holes, against 0.92. Without silica, both were about twice as far off as predicting no change. Against internal photoemission, the conduction edges of insulators other than silica lay 0.5 eV too low on silicon, on average, and 0.5 eV too high on germanium. Barriers for holes were 0.7 eV too high on average, and Al₂O₃'s and HfO₂'s on silicon 0.9 to 2.3 eV too high. Nine of the alloy channels weren't compared, SiGe among them. The channel's gap, which the barrier for electrons subtracts, is unchecked, as are the density, the permittivity and the bonds.", "properties": {}}, "known_limit": "Where our DFT code holds a lanthanide's 4f shell in the core, it uses pslibrary's PAW files with an added f projector. That projector was set by agreement with VASP, so a repeat in VASP isn't wholly independent.", "caveats": ["The potential feels no long-range field, and it sets where the ions near the interface end up, and so the interface's dipole. Melting eight pairs again in r²SCAN moved their mean barriers by up to 0.7 eV, and the standard errors leave that out.", "A stack has a gap if r²SCAN gives it over 0.3 eV at its one k-point. The others are averaged in, and the mean is unsound if they are the majority.", "The learned potential treated Dy as Y. DFT has Dy with its 4f shell in the core, so the edges leave out any 4f levels.", "By our own rule, a cell is partly crystallised if its cations' strongest Bragg peak is over half a perfect crystal's. Glassy ones have 0.15 to 0.4 of it, and some lie between.", "The hybrid's gaps of these glasses can miss those of real films by about 2 eV either way. Silica's is 9.9 eV against a measured 8.9 (Afanas'ev and Stesmans, 2000)."], "this_stack": {"electron_barrier_ev": 1.602, "hole_barrier_ev": 2.462, "r2scan_gap_at_one_k_point_ev": 1.795}, "mean_of_all_stacks": {"electron_barrier_ev": 1.532, "hole_barrier_ev": 2.531, "percent_with_a_gap": 100.0}, "partly_crystallised": false, "strongest_bragg_peak_of_the_cations": 0.215, "mean_atom_of_the_channel_faces": {"bonds_to_insulator_anions": 1.938, "bonds_to_insulator_cations": 0.0, "bonds_along_the_face": 0.0, "share_with_under_four_bonds": 0.062}, "largest_force_left_ev_angstrom": 0.172, "quench_ps": 13.8, "structure_from_learned_potential": {"lattice_angstrom": [[11.336, 0.0, 0.0], [0.0, 11.336, 0.0], [0.0, 0.0, 31.642]], "sites_fractional": [["Ga", 0.9846, 0.0144, 0.4518], ["Ga", 0.2805, 0.2652, 0.4506], ["Ga", 0.0355, 0.5103, 0.4564], ["Ga", 0.2331, 0.7374, 0.4506], ["Ga", 0.5169, 0.0239, 0.4373], ["Ga", 0.7313, 0.2428, 0.4383], ["Ga", 0.4962, 0.4894, 0.4535], ["Ga", 0.8109, 0.765, 0.4507], ["As", 0.1367, 0.3769, 0.4068], ["As", 0.3726, 0.131, 0.3997], ["As", 0.1225, 0.8843, 0.408], ["As", 0.3773, 0.625, 0.408], ["As", 0.6181, 0.3844, 0.3998], ["As", 0.877, 0.1308, 0.4004], ["As", 0.6398, 0.8678, 0.4059], ["As", 0.894, 0.6173, 0.4057], ["Ga", 0.0073, 0.2567, 0.3591], ["Ga", 0.2457, 0.9967, 0.3587], ["Ga", 0.0052, 0.7559, 0.3597], ["Ga", 0.2545, 0.503, 0.3599], ["Ga", 0.501, 0.2542, 0.3559], ["Ga", 0.7518, 0.9998, 0.358], ["Ga", 0.5019, 0.7481, 0.3609], ["Ga", 0.7537, 0.5046, 0.3586], ["As", 0.125, 0.125, 0.3135], ["As", 0.375, 0.375, 0.3135], ["As", 0.125, 0.625, 0.3135], ["As", 0.375, 0.875, 0.3135], ["As", 0.625, 0.125, 0.3135], ["As", 0.875, 0.375, 0.3135], ["As", 0.625, 0.625, 0.3135], ["As", 0.875, 0.875, 0.3135], ["Ga", 0.0, 0.0, 0.2687], ["Ga", 0.25, 0.25, 0.2687], ["Ga", 0.0, 0.5, 0.2687], ["Ga", 0.25, 0.75, 0.2687], ["Ga", 0.5, 0.0, 0.2687], ["Ga", 0.75, 0.25, 0.2687], ["Ga", 0.5, 0.5, 0.2687], ["Ga", 0.75, 0.75, 0.2687], ["As", 0.125, 0.375, 0.2239], ["As", 0.375, 0.125, 0.2239], ["As", 0.125, 0.875, 0.2239], ["As", 0.375, 0.625, 0.2239], ["As", 0.625, 0.375, 0.2239], ["As", 0.875, 0.125, 0.2239], ["As", 0.625, 0.875, 0.2239], ["As", 0.875, 0.625, 0.2239], ["Ga", 0.0, 0.25, 0.1791], ["Ga", 0.25, 0.0, 0.1791], ["Ga", 0.0, 0.75, 0.1791], ["Ga", 0.25, 0.5, 0.1791], ["Ga", 0.5, 0.25, 0.1791], ["Ga", 0.75, 0.0, 0.1791], ["Ga", 0.5, 0.75, 0.1791], ["Ga", 0.75, 0.5, 0.1791], ["As", 0.125, 0.125, 0.1344], ["As", 0.375, 0.375, 0.1344], ["As", 0.125, 0.625, 0.1344], ["As", 0.375, 0.875, 0.1344], ["As", 0.625, 0.125, 0.1344], ["As", 0.875, 0.375, 0.1344], ["As", 0.625, 0.625, 0.1344], ["As", 0.875, 0.875, 0.1344], ["Ga", 0.0018, 0.0017, 0.0895], ["Ga", 0.2528, 0.2498, 0.0866], ["Ga", 0.0071, 0.5024, 0.0866], ["Ga", 0.2438, 0.7484, 0.0864], ["Ga", 0.4978, 0.998, 0.0897], ["Ga", 0.7438, 0.2549, 0.0899], ["Ga", 0.495, 0.5023, 0.0872], ["Ga", 0.7454, 0.7534, 0.0894], ["As", 0.1367, 0.3794, 0.0373], ["As", 0.3779, 0.1174, 0.0416], ["As", 0.1124, 0.8779, 0.0386], ["As", 0.3669, 0.623, 0.0406], ["As", 0.6088, 0.3643, 0.0405], ["As", 0.8796, 0.1355, 0.0483], ["As", 0.6173, 0.8731, 0.0447], ["As", 0.8802, 0.6434, 0.0417], ["Ga", 0.9842, 0.271, 0.0001], ["Ga", 0.2673, 0.9775, 0.9945], ["Ga", 0.944, 0.8124, 0.99], ["Ga", 0.2643, 0.4952, 0.9851], ["Ga", 0.5245, 0.1814, 0.9878], ["Ga", 0.7398, 0.0191, 0.0089], ["Ga", 0.4822, 0.7604, 0.9959], ["Ga", 0.776, 0.4743, 0.0189], ["Dy", 0.3453, 0.81, 0.6553], ["O", 0.602, 0.6234, 0.8739], ["O", 0.5506, 0.6356, 0.9634], ["O", 0.4434, 0.1308, 0.7299], ["O", 0.2314, 0.7094, 0.7154], ["Dy", 0.5761, 0.0149, 0.6913], ["O", 0.7797, 0.8891, 0.8544], ["O", 0.1207, 0.9758, 0.85], ["Dy", 0.0318, 0.6058, 0.8078], ["O", 0.8244, 0.9124, 0.9746], ["Dy", 0.3278, 0.5661, 0.7539], ["O", 0.5836, 0.1311, 0.8773], ["Dy", 0.8576, 0.5011, 0.7234], ["O", 0.8715, 0.3913, 0.98], ["O", 0.104, 0.9417, 0.5286], ["O", 0.8413, 0.4315, 0.8913], ["O", 0.2178, 0.9621, 0.776], ["O", 0.8918, 0.4793, 0.7943], ["O", 0.953, 0.4441, 0.4997], ["N", 0.4311, 0.2925, 0.568], ["Dy", 0.5146, 0.6247, 0.5604], ["Ta", 0.4967, 0.5522, 0.9159], ["Dy", 0.2054, 0.6703, 0.5478], ["Dy", 0.4261, 0.9882, 0.9173], ["O", 0.3679, 0.4445, 0.9436], ["O", 0.6903, 0.9515, 0.6367], ["O", 0.024, 0.2347, 0.7842], ["O", 0.4719, 0.9735, 0.4899], ["O", 0.4178, 0.0022, 0.6446], ["O", 0.0135, 0.1273, 0.4933], ["O", 0.8054, 0.1871, 0.8761], ["N", 0.6746, 0.1298, 0.969], ["O", 0.2038, 0.9269, 0.6782], ["O", 0.7012, 0.7098, 0.6889], ["N", 0.7898, 0.9887, 0.5525], ["Ta", 0.1551, 0.098, 0.5373], ["N", 0.3712, 0.8602, 0.9703], ["O", 0.2933, 0.1664, 0.8248], ["Dy", 0.0891, 0.8792, 0.7318], ["O", 0.5336, 0.8099, 0.5433], ["Ta", 0.4282, 0.1358, 0.6025], ["O", 0.9832, 0.7896, 0.7926], ["O", 0.6167, 0.8719, 0.7864], ["O", 0.4975, 0.8426, 0.7069], ["O", 0.0696, 0.4699, 0.8629], ["O", 0.3541, 0.5412, 0.5344], ["Dy", 0.2115, 0.7634, 0.9388], ["O", 0.2292, 0.6189, 0.8085], ["N", 0.2259, 0.2372, 0.5059], ["O", 0.5927, 0.8972, 0.9141], ["O", 0.582, 0.171, 0.6342], ["Dy", 0.9743, 0.8305, 0.8704], ["O", 0.6729, 0.535, 0.5799], ["O", 0.7561, 0.9651, 0.7206], ["O", 0.0093, 0.6733, 0.562], ["O", 0.0858, 0.1899, 0.8603], ["O", 0.8868, 0.8972, 0.4734], ["Ta", 0.5898, 0.5914, 0.6674], ["O", 0.5889, 0.5347, 0.4977], ["O", 0.1365, 0.6239, 0.4777], ["O", 0.8679, 0.4038, 0.5773], ["N", 0.1944, 0.414, 0.5793], ["Dy", 0.883, 0.1386, 0.7384], ["O", 0.323, 0.7955, 0.5839], ["O", 0.7171, 0.2316, 0.5648], ["O", 0.9041, 0.3184, 0.7164], ["Ta", 0.9919, 0.0855, 0.6372], ["O", 0.992, 0.0172, 0.7755], ["Ta", 0.1108, 0.6142, 0.6855], ["Dy", 0.0973, 0.3329, 0.7244], ["Dy", 0.9448, 0.327, 0.8421], ["O", 0.4126, 0.3563, 0.4756], ["Dy", 0.9721, 0.5542, 0.9176], ["O", 0.9984, 0.7517, 0.9396], ["N", 0.2039, 0.0047, 0.9375], ["O", 0.9641, 0.0048, 0.6909], ["Dy", 0.2645, 0.8246, 0.824], ["Ta", 0.5711, 0.7449, 0.7516], ["N", 0.3117, 0.0495, 0.5615], ["Dy", 0.7493, 0.3045, 0.9315], ["Ta", 0.7095, 0.0716, 0.5942], ["O", 0.5579, 0.0654, 0.5612], ["O", 0.7009, 0.6513, 0.7748], ["O", 0.0606, 0.5328, 0.7409], ["O", 0.7202, 0.4774, 0.673], ["Ta", 0.38, 0.2208, 0.7765], ["O", 0.5011, 0.6875, 0.63], ["O", 0.7458, 0.3198, 0.4905], ["O", 0.019, 0.2067, 0.9475], ["Dy", 0.5797, 0.8106, 0.8552], ["Dy", 0.2749, 0.0946, 0.6899], ["O", 0.5202, 0.2357, 0.8094], ["O", 0.5004, 0.5944, 0.717], ["Dy", 0.8118, 0.8993, 0.7876], ["Dy", 0.0191, 0.5041, 0.5963], ["Dy", 0.9416, 0.8531, 0.5461], ["O", 0.9919, 0.7388, 0.6931], ["O", 0.7692, 0.7291, 0.5067], ["Dy", 0.7467, 0.0041, 0.9138], ["O", 0.4424, 0.7128, 0.7865], ["Dy", 0.3234, 0.4131, 0.6364], ["Dy", 0.66, 0.9143, 0.5092], ["O", 0.4056, 0.8952, 0.8578], ["O", 0.1511, 0.7371, 0.8734], ["Ta", 0.3062, 0.3716, 0.5378], ["O", 0.4223, 0.1749, 0.9421], ["O", 0.6319, 0.1235, 0.4633], ["N", 0.2933, 0.7997, 0.5005], ["O", 0.899, 0.6503, 0.8626], ["Dy", 0.4469, 0.2844, 0.8872], ["O", 0.511, 0.4554, 0.6387], ["O", 0.1832, 0.6299, 0.6312], ["O", 0.7244, 0.3457, 0.8214], ["O", 0.0973, 0.1862, 0.6698], ["O", 0.962, 0.9322, 0.6137], ["Dy", 0.7742, 0.5277, 0.521], ["Dy", 0.2478, 0.541, 0.8745], ["O", 0.589, 0.3955, 0.9159], ["Ta", 0.3811, 0.8925, 0.5363], ["O", 0.161, 0.5687, 0.9459], ["Dy", 0.6926, 0.3686, 0.6164], ["Dy", 0.9007, 0.2655, 0.53], ["O", 0.23, 0.4667, 0.6934], ["Dy", 0.5737, 0.2383, 0.5174], ["O", 0.9865, 0.51, 0.6637], ["O", 0.3504, 0.3761, 0.7651], ["O", 0.7543, 0.1019, 0.7905], ["O", 0.2166, 0.1828, 0.749], ["Ta", 0.1303, 0.0969, 0.805], ["Ta", 0.6795, 0.1926, 0.8319], ["Dy", 0.833, 0.8545, 0.6702], ["O", 0.3302, 0.2221, 0.6415], ["O", 0.9476, 0.992, 0.9086], ["O", 0.413, 0.4586, 0.8632], ["O", 0.3704, 0.665, 0.9062], ["O", 0.0536, 0.1526, 0.5807], ["Dy", 0.7477, 0.54, 0.8371], ["O", 0.8439, 0.1541, 0.6313], ["Ta", 0.0786, 0.0882, 0.9105]]}, "structure_after_r2scan": {"lattice_angstrom": [[11.336, 0.0, 0.0], [0.0, 11.336, 0.0], [0.0, 0.0, 31.642]], "sites_fractional": [["Ga", 0.9786, 0.009, 0.455], ["Ga", 0.2794, 0.2538, 0.4549], ["Ga", 0.0325, 0.5041, 0.4572], ["Ga", 0.2323, 0.732, 0.45], ["Ga", 0.5201, 0.0177, 0.4386], ["Ga", 0.7246, 0.2386, 0.442], ["Ga", 0.489, 0.4799, 0.4553], ["Ga", 0.8065, 0.7583, 0.4512], ["As", 0.1393, 0.3705, 0.4088], ["As", 0.3739, 0.1264, 0.4016], ["As", 0.1197, 0.8823, 0.4094], ["As", 0.3755, 0.6191, 0.4079], ["As", 0.6157, 0.3801, 0.4017], ["As", 0.8758, 0.1316, 0.4034], ["As", 0.6395, 0.8627, 0.4061], ["As", 0.8935, 0.6135, 0.406], ["Ga", 0.0067, 0.2555, 0.3602], ["Ga", 0.2448, 0.9953, 0.3594], ["Ga", 0.0041, 0.7545, 0.36], ["Ga", 0.2524, 0.4995, 0.3602], ["Ga", 0.4989, 0.2515, 0.3567], ["Ga", 0.7519, 0.9992, 0.3591], ["Ga", 0.4997, 0.7453, 0.361], ["Ga", 0.7515, 0.5018, 0.3593], ["As", 0.125, 0.125, 0.3135], ["As", 0.375, 0.375, 0.3135], ["As", 0.125, 0.625, 0.3135], ["As", 0.375, 0.875, 0.3135], ["As", 0.625, 0.125, 0.3135], ["As", 0.875, 0.375, 0.3135], ["As", 0.625, 0.625, 0.3135], ["As", 0.875, 0.875, 0.3135], ["Ga", 0.0, 0.0, 0.2687], ["Ga", 0.25, 0.25, 0.2687], ["Ga", 0.0, 0.5, 0.2687], ["Ga", 0.25, 0.75, 0.2687], ["Ga", 0.5, 0.0, 0.2687], ["Ga", 0.75, 0.25, 0.2687], ["Ga", 0.5, 0.5, 0.2687], ["Ga", 0.75, 0.75, 0.2687], ["As", 0.125, 0.375, 0.2239], ["As", 0.375, 0.125, 0.2239], ["As", 0.125, 0.875, 0.2239], ["As", 0.375, 0.625, 0.2239], ["As", 0.625, 0.375, 0.2239], ["As", 0.875, 0.125, 0.2239], ["As", 0.625, 0.875, 0.2239], ["As", 0.875, 0.625, 0.2239], ["Ga", 0.0, 0.25, 0.1791], ["Ga", 0.25, 0.0, 0.1791], ["Ga", 0.0, 0.75, 0.1791], ["Ga", 0.25, 0.5, 0.1791], ["Ga", 0.5, 0.25, 0.1791], ["Ga", 0.75, 0.0, 0.1791], ["Ga", 0.5, 0.75, 0.1791], ["Ga", 0.75, 0.5, 0.1791], ["As", 0.125, 0.125, 0.1344], ["As", 0.375, 0.375, 0.1344], ["As", 0.125, 0.625, 0.1344], ["As", 0.375, 0.875, 0.1344], ["As", 0.625, 0.125, 0.1344], ["As", 0.875, 0.375, 0.1344], ["As", 0.625, 0.625, 0.1344], ["As", 0.875, 0.875, 0.1344], ["Ga", 0.0019, 0.0015, 0.0892], ["Ga", 0.2534, 0.2485, 0.0863], ["Ga", 0.0064, 0.5017, 0.0866], ["Ga", 0.2429, 0.7505, 0.0867], ["Ga", 0.4963, 0.9985, 0.0889], ["Ga", 0.7445, 0.2543, 0.0895], ["Ga", 0.4952, 0.5014, 0.0868], ["Ga", 0.746, 0.7521, 0.089], ["As", 0.1334, 0.3771, 0.0381], ["As", 0.3754, 0.1167, 0.0402], ["As", 0.1118, 0.8768, 0.0386], ["As", 0.3651, 0.6248, 0.0423], ["As", 0.6074, 0.3606, 0.0401], ["As", 0.879, 0.1334, 0.0478], ["As", 0.6166, 0.8715, 0.0448], ["As", 0.8799, 0.6401, 0.0414], ["Ga", 0.9847, 0.2657, 0.999], ["Ga", 0.2658, 0.9743, 0.9933], ["Ga", 0.9446, 0.8074, 0.9893], ["Ga", 0.2615, 0.4948, 0.9883], ["Ga", 0.5251, 0.1813, 0.9864], ["Ga", 0.7399, 0.0157, 0.0085], ["Ga", 0.4831, 0.7573, 0.9963], ["Ga", 0.7748, 0.4707, 0.0177], ["Dy", 0.3385, 0.7888, 0.6524], ["O", 0.5961, 0.6112, 0.8775], ["O", 0.5549, 0.6327, 0.9659], ["O", 0.4391, 0.1149, 0.7328], ["O", 0.2247, 0.7066, 0.7129], ["Dy", 0.5664, 0.9954, 0.6953], ["O", 0.7745, 0.8851, 0.8532], ["O", 0.1215, 0.9671, 0.8458], ["Dy", 0.0267, 0.5955, 0.8077], ["O", 0.8248, 0.9076, 0.9749], ["Dy", 0.3199, 0.5545, 0.7542], ["O", 0.5955, 0.1146, 0.8766], ["Dy", 0.8719, 0.4928, 0.7211], ["O", 0.8716, 0.3858, 0.9797], ["O", 0.103, 0.914, 0.5322], ["O", 0.8427, 0.4254, 0.8912], ["O", 0.2154, 0.9529, 0.7671], ["O", 0.8805, 0.4808, 0.7921], ["O", 0.9458, 0.4302, 0.4986], ["N", 0.4254, 0.2723, 0.5747], ["Dy", 0.505, 0.6189, 0.5589], ["Ta", 0.4932, 0.5395, 0.9218], ["Dy", 0.2034, 0.6675, 0.5459], ["Dy", 0.4306, 0.9775, 0.9168], ["O", 0.3862, 0.4418, 0.9574], ["O", 0.6724, 0.9203, 0.638], ["O", 0.0239, 0.2307, 0.7823], ["O", 0.4754, 0.9746, 0.4923], ["O", 0.4037, 0.9777, 0.649], ["O", 0.0087, 0.1098, 0.5007], ["O", 0.8118, 0.1799, 0.8748], ["N", 0.6739, 0.1237, 0.9683], ["O", 0.1689, 0.9266, 0.66], ["O", 0.6813, 0.7026, 0.703], ["N", 0.7903, 0.9732, 0.5577], ["Ta", 0.1549, 0.0704, 0.5415], ["N", 0.3707, 0.8563, 0.9708], ["O", 0.2967, 0.1483, 0.8247], ["Dy", 0.0731, 0.8476, 0.7368], ["O", 0.5429, 0.8006, 0.5422], ["Ta", 0.4278, 0.1094, 0.6081], ["O", 0.9757, 0.7804, 0.7925], ["O", 0.5929, 0.889, 0.7809], ["O", 0.4744, 0.8245, 0.7073], ["O", 0.0667, 0.4634, 0.8618], ["O", 0.3431, 0.5251, 0.5393], ["Dy", 0.2122, 0.7564, 0.9381], ["O", 0.2237, 0.6156, 0.8084], ["N", 0.2267, 0.215, 0.5102], ["O", 0.5945, 0.8824, 0.9141], ["O", 0.577, 0.1402, 0.6408], ["Dy", 0.975, 0.8247, 0.8687], ["O", 0.6568, 0.5115, 0.5772], ["O", 0.7479, 0.9575, 0.7189], ["O", 0.0098, 0.6514, 0.5603], ["O", 0.0818, 0.1809, 0.8574], ["O", 0.8757, 0.8939, 0.4752], ["Ta", 0.5834, 0.5741, 0.6741], ["O", 0.5815, 0.541, 0.4969], ["O", 0.134, 0.6201, 0.4777], ["O", 0.866, 0.3955, 0.5781], ["N", 0.1936, 0.384, 0.5851], ["Dy", 0.8862, 0.1156, 0.7266], ["O", 0.3398, 0.7706, 0.5822], ["O", 0.7201, 0.2134, 0.5725], ["O", 0.8981, 0.3082, 0.7157], ["Ta", 0.0255, 0.0095, 0.6426], ["O", 0.9911, 0.01, 0.7737], ["Ta", 0.1157, 0.5949, 0.6842], ["Dy", 0.093, 0.3167, 0.7217], ["Dy", 0.9409, 0.3196, 0.8394], ["O", 0.4082, 0.3478, 0.48], ["Dy", 0.9737, 0.5465, 0.9173], ["O", 0.0005, 0.7445, 0.9395], ["N", 0.2029, 0.9982, 0.936], ["O", 0.9573, 0.9438, 0.6953], ["Dy", 0.2661, 0.8218, 0.8215], ["Ta", 0.5587, 0.7448, 0.7541], ["N", 0.313, 0.0262, 0.5649], ["Dy", 0.753, 0.2948, 0.9304], ["Ta", 0.722, 0.0512, 0.6031], ["O", 0.5554, 0.0519, 0.5668], ["O", 0.6858, 0.6865, 0.7925], ["O", 0.0733, 0.5128, 0.7431], ["O", 0.7361, 0.4964, 0.6692], ["Ta", 0.3818, 0.2117, 0.7782], ["O", 0.4958, 0.6604, 0.6344], ["O", 0.7338, 0.3111, 0.4961], ["O", 0.0206, 0.1986, 0.9466], ["Dy", 0.58, 0.7943, 0.8543], ["Dy", 0.2665, 0.0649, 0.6977], ["O", 0.5227, 0.226, 0.8117], ["O", 0.5014, 0.5737, 0.7255], ["Dy", 0.7945, 0.8918, 0.7863], ["Dy", 0.025, 0.4864, 0.5958], ["Dy", 0.9342, 0.8287, 0.5467], ["O", 0.9768, 0.6934, 0.6971], ["O", 0.775, 0.7182, 0.5082], ["Dy", 0.7456, 0.9949, 0.9129], ["O", 0.4281, 0.7101, 0.7885], ["Dy", 0.3362, 0.3797, 0.6394], ["Dy", 0.6678, 0.9122, 0.5101], ["O", 0.4041, 0.8792, 0.8592], ["O", 0.1535, 0.7348, 0.8728], ["Ta", 0.3027, 0.351, 0.5423], ["O", 0.4252, 0.1671, 0.9402], ["O", 0.6359, 0.1132, 0.4669], ["N", 0.3014, 0.7924, 0.4991], ["O", 0.8991, 0.6441, 0.8636], ["Dy", 0.4569, 0.2683, 0.8842], ["O", 0.523, 0.4261, 0.6515], ["O", 0.1749, 0.6302, 0.6298], ["O", 0.7251, 0.3383, 0.8236], ["O", 0.0739, 0.1387, 0.6841], ["O", 0.9511, 0.8752, 0.6169], ["Dy", 0.7664, 0.517, 0.5201], ["Dy", 0.2453, 0.5394, 0.8726], ["O", 0.5899, 0.3819, 0.9172], ["Ta", 0.3903, 0.8826, 0.5357], ["O", 0.1626, 0.5577, 0.9454], ["Dy", 0.6988, 0.3667, 0.6177], ["Dy", 0.8911, 0.255, 0.531], ["O", 0.2403, 0.461, 0.6923], ["Dy", 0.5714, 0.213, 0.5251], ["O", 0.0075, 0.4716, 0.6642], ["O", 0.3529, 0.3697, 0.7693], ["O", 0.7625, 0.0977, 0.7874], ["O", 0.2184, 0.1809, 0.751], ["Ta", 0.1242, 0.093, 0.8016], ["Ta", 0.6866, 0.1816, 0.8302], ["Dy", 0.8151, 0.8282, 0.6716], ["O", 0.3247, 0.1943, 0.6494], ["O", 0.9484, 0.9831, 0.9077], ["O", 0.4036, 0.4439, 0.8707], ["O", 0.3662, 0.6505, 0.911], ["O", 0.0714, 0.1054, 0.5912], ["Dy", 0.7441, 0.5355, 0.8405], ["O", 0.8554, 0.092, 0.6404], ["Ta", 0.0782, 0.0809, 0.9086]]}, "definitions": "The barrier for holes is the channel's valence edge less the insulator's, and that for electrons is the insulator's conduction edge less the channel's. By our own rule, the glass's valence edge passes over one filled level for every 20 anions, which in oxides usually puts it 0.2 to 0.7 eV under the highest, and with nitrogen can put it further. Its conduction edge passes over up to as many empty levels that are spread over fewer than ten atoms.", "run_times": ["r²SCAN and HSE06 on the channel's crystal in our DFT code (8 atoms): 46 s on 16 vCPUs (Intel Xeon).", "melt, quench and vibrations of the glass with PET-MAD, 6 runs (98 atoms): 802 to 1,254 s each on 4 vCPUs (Intel Xeon).", "r²SCAN relaxation of the glass in our DFT code, 6 runs (98 atoms): 187 to 1,142 s each on 16 vCPUs (AMD EPYC, Intel Xeon).", "levels of the glass in our DFT code, once with HSE06 and twice with dielectric-dependent PBE0, 6 runs (98 atoms): 209 to 432 s each on 16 vCPUs (AMD EPYC, Intel Xeon).", "melt and quench of the insulator on the channel with PET-MAD, 10 runs (227 atoms): 581 to 1,130 s each on 16 vCPUs (AMD EPYC, Intel Xeon).", "r²SCAN relaxation of the stack in our DFT code, 10 runs (227 atoms): 309 to 1,082 s each on 16 vCPUs (AMD EPYC, Intel Xeon)."]}